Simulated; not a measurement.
{"formula": "CaAl2Te4", "space_group": "I422", "property": "effective masses", "method": {"name": "r²SCAN+rVV10 without spin–orbit coupling or phonons, as the bare bands' conductivity masses, averaged over each edge's carriers at 300 K", "program": "The DFT code and BoltzTraP2 26.3.1", "known_error": "In our tests against HSE06 with spin–orbit coupling, r²SCAN's mean masses were 8% off for the electrons of 12 semiconductors and 13% off for the holes of nine, which were mostly too light."}, "notes": ["A carrier's mass is the harmonic mean over directions.", "The distance to the next band is the least at one k-point, among the states within 0.1 eV of the edge.", "Spin–orbit coupling on its heavy atoms can change the masses markedly.", "Coordinates of k are in the reciprocal axes of the conventional cell.", "The remaining notes are on the crystal's structure and ground state.", "The gap in r²SCAN+rVV10 is typically 20 to 30% too narrow, by our tests.", "With spin–orbit coupling a gap in r²SCAN+rVV10 is usually too narrow, so it needn't be nearer the real one than the gap without."], "caution": "Some of these results are doubtful; see the notes after them.", "values": {"electron_mass_mₑ": 0.3, "electron_masses_by_direction_mₑ": {"in the ab plane": 0.32, "along c": 0.27}, "electron_density_of_states_mass_mₑ": 0.3, "effective_density_of_conduction_states_at_300_K_per_cm3": 4.1e+18, "conduction_bottom_at": "zone-boundary point k = (1, 0, 0)", "distance_to_the_next_conduction_band_eV": 1.23, "hole_mass_mₑ": 0.55, "hole_masses_by_direction_mₑ": {"in the ab plane": 0.5, "along c": 0.7}, "hole_density_of_states_mass_mₑ": 1.7, "effective_density_of_valence_states_at_300_K_per_cm3": 5.5e+19, "valence_top_at": "near k = (0.25, 0.25, 0)", "distance_to_the_next_valence_band_eV": 0.0}, "structure": {"cell": {"a": 8.105, "c": 6.676}, "sites": [["Ca", "2a", 0, 0, 0], ["Al", "4c", 0, 0.5, 0], ["Te", "8j", 0.177, 0.677, 0.25]], "relaxed_in": "r²SCAN+rVV10", "starting_structure": "a calculated one from the Alexandria database"}, "ground_state": {"method": "r²SCAN+rVV10", "program": "dft", "energy_above_hull_meV_per_atom": 27, "magnetic_order": "none"}, "notes_on_the_results": {"notes": ["HSE06 puts the valence top at Γ, so the holes' masses may differ from these.", "With spin–orbit coupling the valence top is at Γ, so the holes' masses may differ from these.", "The remaining notes are on the crystal's structure and ground state.", "Another structure of this formula, one built by analogy with a form of BaAl₂Te₄, in space group P4/nbm, lies 19 meV per atom below the crystal."]}, "run_times": {"this_property": ["r²SCAN+rVV10 single point with band energies, 2 runs (7 atoms, 45 k-points): 6 s (bands at 1 k-point) and 10 s (bands at 36 k-points) on 4 vCPUs (AMD EPYC).", "r²SCAN+rVV10 single point with band energies, 5 runs (7 atoms, 45 k-points): from 11 s (bands at 167 k-points) to 17 s (bands at 246 k-points) on 16 vCPUs, summing to 67 s.", "BoltzTraP2, band interpolation and Boltzmann transport (7 atoms, 4 bands, 667 irreducible k-points): 17 s on 4 vCPUs (AMD EPYC).", "Together these used 20 vCPU-minutes."]}}